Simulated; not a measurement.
{"formula": "CuFeO2", "space_group": "P6_3/mmc", "property": "altermagnetism and spin splitting", "method": {"name": "r²SCAN+U (U = 2.5 eV on Fe)", "program": "dft", "known_error": "Its classing of a given order agreed with a second analysis for all 137 antiferromagnets in our tests, so it is as sure as the calculated order and structure."}, "notes": ["These values belong to the calculated collinear order, which may well not be the real one, and another order would have others.", "The remaining notes are on the crystal's structure and ground state.", "r²SCAN binds monovalent Cu in oxides too weakly against divalent Cu and the metal, by about 0.1 eV for each Cu atom in our test against measurement. So it makes Cu₂O unstable against CuO and Cu, though the real one is stable.", "In our tests on oxides, the gap in r²SCAN with a U missed measured ones by 0.5 eV on average, and was about as often too wide as too narrow.", "r²SCAN+U can choose the wrong magnetic order, or give one to a crystal that really has none."], "caution": "The crystal's structure or ground state is in some doubt; see the notes after the results.", "values": {"is_altermagnet": false, "largest_spin_moment_within_a_sphere_μB": 3.99, "best_other_order_less_best_altermagnet_meV_per_magnetic_atom": -4.1}, "measured": ["Measured on CuFeO2 (delafosite, R-3m): ordered moment 4.4 μB (for Fe).", "Measured on FeCuO2 (R-3m): ordered moment 4.4 μB (for Fe, by neutron diffraction)."], "structure": {"cell": {"a": 3.04, "c": 11.422}, "sites": [["Cu", "2c", "1/3", "2/3", 0.25], ["Fe", "2a", 0, 0, 0], ["O", "4f", "1/3", "2/3", 0.0901]], "relaxed_in": "r²SCAN+U (U = 2.5 eV on Fe)", "starting_structure": "a measured one from the Crystallography Open Database"}, "ground_state": {"method": "r²SCAN+U", "program": "dft", "energy_above_hull_meV_per_atom": 12, "magnetic_order": "antiferromagnetic"}, "notes_on_the_results": {"notes": ["In the calculated order, spins are opposed in 1/3 of the Fe–Fe pairs at 3.04 Å. The real crystal's pattern can be another.", "It isn't an altermagnet, since a translation takes one spin's atoms to the other's, which makes the two spins' bands the same at every k-point. Of the orders that were searched, the best altermagnet lies 4.1 meV per Fe higher.", "The remaining notes are on the crystal's structure and ground state.", "In its magnetic order, a distortion strains the crystal by up to 0.2%, which is averaged out in the structure that is given."]}}